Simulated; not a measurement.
{"formula": "Ni14RhZn", "space_group": "Amm2", "property": "electric field gradients and quadrupole couplings", "method": {"name": "r²SCAN", "program": "our DFT code", "known_error": "In our tests on 74 crystals, none a known magnet or with a U, 83 quadrupole couplings lay typically 10% from the measured ones, but small ones can be far off, and in four salts with nearly degenerate d orbitals Fe's Mössbauer splittings were mostly 1.6 to 3 times too large."}, "notes": ["The gradients are for atoms at rest. Vzz is the tensor's principal value of largest size. A coupling is the size of eQVzz/h, for the isotope's tabulated quadrupole moment Q (Stone, IAEA, INDC(NDS)-0833, 2021). A site's number counts its element's sites in the structure's order.", "The gradients are those of the magnetic state, whose order, uneven filling of the orbitals or slight distortion can give a site a gradient or an asymmetry that the structure's symmetry forbids. Where it makes a site's atoms differ, the largest is given. An NQR line leaves out the hyperfine field of that order, which would split it.", "The remaining notes are on the crystal's structure and ground state.", "r²SCAN can give a metal moments that are too large, or that the real one lacks, and can choose the wrong order."], "caution": "Some of these results are doubtful; see the notes after them.", "structure": {"cell": {"a": 8.141, "b": 4.972, "c": 8.637}, "sites": [["Ni", "2a", 0, 0, 0], ["Ni", "2a", 0, 0, 0.5003], ["Ni", "4c", 0.2476, 0, 0.1659], ["Ni", "4c", 0.2467, 0, 0.665], ["Ni", "4d", 0, 0.2506, 0.2489], ["Ni", "4e", 0.5, 0.2485, 0.5818], ["Ni", "8f", 0.2446, 0.2489, 0.4172], ["Rh", "2b", 0.5, 0, 0.8313], ["Zn", "2b", 0.5, 0, 0.3321]], "relaxed_in": "r²SCAN", "starting_structure": "a calculated one from the Alexandria database"}, "values": {"sites": {"Ni1": {"Vzz_1e21_V_per_m2": 1.78, "asymmetry": 0.01, "isotope": "61Ni", "quadrupole_coupling_size_MHz": 6.97, "highest_NQR_line_MHz": 3.49}, "Ni2": {"Vzz_1e21_V_per_m2": -1.39, "asymmetry": 0.33, "isotope": "61Ni", "quadrupole_coupling_size_MHz": 5.46, "highest_NQR_line_MHz": 2.78}, "Ni3": {"Vzz_1e21_V_per_m2": -1.71, "asymmetry": 0.94, "isotope": "61Ni", "quadrupole_coupling_size_MHz": 6.72, "highest_NQR_line_MHz": 3.82}, "Ni4": {"Vzz_1e21_V_per_m2": -1.2, "asymmetry": 0.92, "isotope": "61Ni", "quadrupole_coupling_size_MHz": 4.69, "highest_NQR_line_MHz": 2.66}, "Ni5": {"Vzz_1e21_V_per_m2": 0.31, "asymmetry": 0.0, "isotope": "61Ni", "quadrupole_coupling_size_MHz": 1.22, "highest_NQR_line_MHz": 0.611}, "Ni6": {"Vzz_1e21_V_per_m2": -1.91, "asymmetry": 0.24, "isotope": "61Ni", "quadrupole_coupling_size_MHz": 7.49, "highest_NQR_line_MHz": 3.78}, "Ni7": {"Vzz_1e21_V_per_m2": -1.4, "asymmetry": 0.29, "isotope": "61Ni", "quadrupole_coupling_size_MHz": 5.5, "highest_NQR_line_MHz": 2.79}, "Rh": {"Vzz_1e21_V_per_m2": -2.4, "asymmetry": 0.44}, "Zn": {"Vzz_1e21_V_per_m2": -2.49, "asymmetry": 0.12, "Vzz_axis": "along b (towards a neighbouring Rh)", "isotope": "67Zn", "quadrupole_coupling_size_MHz": 7.36, "highest_NQR_line_MHz": 2.2}}}, "ground_state": {"method": "r²SCAN", "program": "our DFT code", "energy_above_hull_meV_per_atom": 50, "magnetic_order": "ferromagnetic"}, "notes_on_the_results": {"notes": ["The gradient at Ni1, Ni2, Ni3, Ni4, Ni5, Ni6 and Ni7 is less sure than the known error says. In our repeats of gradients over 0.3 × 10²¹ V/m² that passed our other checks, our DFT code's and VASP's sizes differed by over a quarter at 17 of 48 sites of Ni and 12 of 44 of Ir, against 4% of all others.", "At Ni1, Ni2, Ni3, Ni4, Ni5, Ni6, Ni7 and Rh, a coarser mesh of k-points may change the gradient by up to a quarter, or by 0.04 × 10²¹ V/m² where it is small.", "Where the asymmetry is near 1, Vzz's sign and axis say little."]}, "run_times": {"this_property": ["Our DFT code, r²SCAN single point with electric field gradients, 2 runs (16 atoms, spin-polarised): 4.4 min (480 k-points) and 7.7 min (1,080 k-points) on 16 vCPUs (Intel Xeon)."]}}